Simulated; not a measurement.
{"formula": "Ca2ZnSi3", "space_group": "Fmmm", "property": "surface energy and work function", "of": {"face": "(0 0 1)", "termination": "half a plane of Ca, with ZnSi at 1.18 Å beneath it as cut"}, "method": {"name": "r²SCAN on a slab", "program": "dft", "known_error": "In our r²SCAN tests, work functions were 0.2 eV too low on average and up to 0.7 (37 faces of 16 crystals), and five elements' mean surface energies within 21% of measurement; compounds' are untested."}, "notes": ["The surface stress is rough: in our test on one face of a metal, it went from 0.8 to 1.9 N/m with the mesh and the thickness.", "The cut leaves half of one plane on each side, and a face that ends in a whole plane can have very different values.", "The cut breaks 22.6 Ca–Si (3.20 Å), 11.3 Ca–Zn (3.20 Å) and 5.7 Zn–Si (2.35 Å) bonds per nm², for the two new faces together.", "The slab is bare and stoichiometric. A learned potential (PET-OMat) chose its cut and starting positions, from which r²SCAN relaxed it, with its middle held. A reconstruction may have been missed, and no other thickness was tried."], "caution": "The crystal's structure or ground state is in some doubt; see the notes after the results.", "structure": {"cell": {"a": 8.11, "b": 8.718, "c": 14.036}, "sites": [["Ca", "8f", 0.25, 0.25, 0.25], ["Ca", "8h", 0, 0.2449, 0], ["Zn", "8i", 0, 0, 0.3336], ["Si", "8i", 0, 0, 0.1659], ["Si", "16n", 0.2491, 0, 0.4169]], "relaxed_in": "r²SCAN", "starting_structure": "a calculated one, made by putting other elements into a structure from the Materials Project or the Crystallography Open Database and relaxing it with the learned potential PET-OMat", "slab": {"atoms": 48, "thickness_A": 14.0, "surface_cell": {"a": 8.11, "b": 8.72, "gamma": 90.0}}}, "values": {"surface_energy_J_per_m2": 1.11, "work_function_eV": 3.01, "tensile_surface_stress_averaged_over_directions_N_per_m": 0.6, "outer_atoms_move_out_from_slab_middle_A": {"Ca": -0.11}}, "ground_state": {"method": "r²SCAN", "program": "dft", "energy_above_hull_meV_per_atom": 0, "magnetic_order": "none"}, "notes_on_the_results": {"notes": ["Another cut of this face gives 1.15 J/m², as the mean of its two sides.", "Another cut of this face gives 1.1 J/m².", "The remaining notes are on the crystal's structure and ground state.", "Learned potentials relaxed some other structures of this formula and put them higher, and DFT didn't calculate them, so one may still be lower."]}, "run_times": {"this_property": ["The learned potential PET-OMat, first guess at the structure, which DFT may not use (12 atoms): 8 s on 4 vCPUs (Intel Xeon).", "The learned potential PET-OMat, screening and relaxations of candidate slabs, 3 runs (at most 112 atoms): from 50 s (1 face) to 4.9 min (13 faces) on 16 vCPUs (AMD EPYC), summing to 6.8 min.", "r²SCAN relaxation in a fixed cell, 8 runs (cell with vacuum): from 39 s (48 atoms, 25 k-points, 4 steps) to 87 s (48 atoms, 25 k-points, 6 steps) on 16 vCPUs (Intel Xeon), summing to 8.8 min.", "r²SCAN single point, 11 runs: from 18 s (12 atoms, 10×10×10 k-mesh) to 92 s (48 atoms, 49 k-points, cell with vacuum) on 16 vCPUs, summing to 8.8 min.", "r²SCAN single point (12 atoms, 840 k-points): 2.3 min on 4 vCPUs (Intel Xeon).", "Together these used 6.7 vCPU-hours.", "These runs were for 8 cuts of its faces together."]}}